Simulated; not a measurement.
{"formula": "Rb2CaHg2Se4", "space_group": "C2/m", "property": "band gap", "method": {"name": "HSE06, without phonons or spin–orbit coupling, but for the values that name the coupling", "program": "dft", "known_error": "In our tests on 150 semiconductors to which it gave 1 to 4 eV, HSE06 missed the measured gap by 0.3 eV on average, and was up to about 1 eV too narrow in ionic ones."}, "notes": ["The change that spin–orbit coupling makes to the gap is from HSE06 made self-consistent with it.", "In our tests on 16 gaps under 4 eV, HSE06 with the coupling was 0.2 eV narrower than measured on average, and it can be 1 eV narrower in an ionic crystal."], "values": {"band_gap_eV": 1.76, "gap_type": "direct", "valence_top_at": "Γ", "conduction_bottom_at": "Γ", "least_direct_gap_eV": 1.76, "band_gap_with_spin_orbit_eV": 1.63, "least_direct_gap_with_spin_orbit_eV": 1.63}, "structure": {"cell": {"a": 16.236, "b": 4.316, "c": 8.072, "beta": 108.82}, "sites": [["Rb", "4i", 0.1258, 0, 0.5594], ["Ca", "2a", 0, 0, 0], ["Hg", "4i", 0.3353, 0, 0.0163], ["Se", "4i", 0.2057, 0, 0.1949], ["Se", "4i", 0.489, 0, 0.2434]], "relaxed_in": "r²SCAN+rVV10", "starting_structure": "a calculated one from the Alexandria database"}, "ground_state": {"method": "r²SCAN+rVV10", "program": "dft", "energy_above_hull_meV_per_atom": 16, "band_gap_eV": 1.22, "band_gap_with_spin_orbit_eV": 1.11, "magnetic_order": "none"}, "run_times": {"this_property": ["HSE06 single point with band energies (9 atoms, 80 k-points, bands at 2 k-points): 61 s on 16 vCPUs (Intel Xeon).", "HSE06 single point (9 atoms, 16 k-points): 13 s on 16 vCPUs (Intel Xeon).", "HSE06+SOC single point (9 atoms, 16 k-points): 82 s on 16 vCPUs (Intel Xeon).", "Together these used 42 vCPU-minutes."]}}